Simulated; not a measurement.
{"formula": "Sr3Ga2As4", "space_group": "C2/m", "property": "relaxed structure and formation energy", "method": {"name": "r²SCAN+rVV10", "program": "dft"}, "notes": ["A learned potential took the relaxation's first steps, and DFT finished it. No distortion of lower symmetry was looked for, except any that an order of spins or orbitals brings, so the crystal may be unstable against one.", "The hull is built from a list of measured and predicted phases of these elements, in the same method. Most of those were relaxed by a learned potential and then loosely by DFT, which in a few left the potential's cell as it was.", "A label such as Sr1 counts that element's sites, in the structure's order."], "caution": "Some of these results are doubtful; see the notes after them.", "structure": {"cell": {"a": 14.064, "b": 4.202, "c": 9.824, "beta": 125.22}, "sites": [["Sr", "2a", 0, 0, 0], ["Sr", "4i", 0.378, 0, 0.2568], ["Ga", "4i", 0.313, 0, 0.6566], ["As", "4i", 0.1031, 0, 0.4003], ["As", "4i", 0.3131, 0, 0.9001]], "relaxed_in": "r²SCAN+rVV10", "before_relaxation": {"source": "a calculated one from the Alexandria database", "space_group": "C2/m", "cell": {"a": 14.279, "b": 4.279, "c": 10.228, "beta": 126.75}, "sites": [["Sr", "2a", 0, 0, 0], ["Sr", "4i", 0.3815, 0, 0.2448], ["Ga", "4i", 0.3114, 0, 0.6562], ["As", "4i", 0.1021, 0, 0.3915], ["As", "4i", 0.3102, 0, 0.8944]]}}, "values": {"formation_energy_eV_per_atom": -0.999, "energy_above_hull_meV_per_atom": 61, "cohesive_energy_eV_per_atom": 3.68, "band_gap_eV": 0.0, "states_at_fermi_level_per_eV_per_atom": 0.06, "unenhanced_sommerfeld_coefficient_mJ_per_K2_per_mol_of_atoms": 0.13, "density_g_per_cm3": 4.92, "volume_Å3_per_atom": 26.35, "magnetic_order": "none", "dimensions_of_bonding": 3, "is_polar": false, "nearest_neighbours_Å": {"Ga–As": 2.39, "Sr–As": 3.04}, "neighbours": {"Sr1": "6 As (4 at 3.05 and 2 at 3.32 Å) [SrAs₆ octahedron, angles 85 to 95°]", "Sr2": "7 As (5 at 3.04 to 3.36 and 2 at 3.85 Å)", "Ga": "4 As (1 at 2.39, 1 at 2.55 and 2 at 2.62 Å) [GaAs₄ tetrahedron, angles 101 to 118°]", "As1": "3 Ga (1 at 2.55 and 2 at 2.62 Å) and 5 Sr (1 at 3.32, 2 at 3.36 and 2 at 3.85 Å)", "As2": "1 Ga at 2.39 Å and 5 Sr (2 at 3.04, 2 at 3.05 and 1 at 3.07 Å)"}, "shortest_distances_of_other_pairs_Å": {"Ga–Ga": 3.28, "Sr–Ga": 3.53, "Sr–Sr": 3.96}, "lowest_mixture_of_other_formulas": [{"formula": "Sr3GaAs3", "space_group": "Pnma", "share_of_atoms": 0.778, "formation_energy_eV_per_atom": -1.228, "structure_is_from": "the Materials Project"}, {"formula": "GaAs", "space_group": "F-43m", "share_of_atoms": 0.222, "formation_energy_eV_per_atom": -0.441, "structure_is_from": "the Materials Project"}], "energy_above_that_mixture_meV_per_atom": 54}, "measured": ["Measured on Sr3Ga2As4 (C2/c): density 4.847 g/cm³ (single crystal, 200 K, calculated from X-ray cell)."], "notes_on_the_results": {"notes": ["The states at the Fermi level are averaged over about 0.1 eV. Its bands overlap so little that this average may be what gives it most of them, so they and the Sommerfeld coefficient are only rough.", "In a separate calculation of its elastic constants at 0 K, a strain lowered the structure's energy, so it came out mechanically unstable. These values are for it undistorted.", "Through its 6 As, Sr1 shares edges with 8 Sr and 4 Ga, and corners with 8 Sr (Sr–As–Sr 143 to 170°) and 2 Ga. Through its 7 As, Sr2 shares faces with 3 Sr, edges with 7 Sr and 4 Ga, and corners with 4 Sr and 7 Ga. Through its 4 As, Ga shares edges with 6 Sr and 2 Ga, and corners with 8 Sr and 2 Ga (Ga–As–Ga 106°).", "The formation energy is relative to fcc Sr (ferromagnetic in r²SCAN+rVV10, unlike the real metal; the moments lower that metal by about 8 meV per Sr atom), α-Ga and grey As.", "The crystal lies 61 meV per atom above another structure of this formula, one from the Materials Project in space group C2/c. That structure has a formation energy of −1.060 eV per atom and 26.7 Å³ per atom, and is listed with 18 atoms in its primitive cell. On its own mesh of k-points, that structure's gap is 1.2 eV in r²SCAN+rVV10. The Materials Project or the COD lists a sample in that space group.", "No moments survive from a start with parallel spins.", "It has no gap, as the valence and conduction bands overlap, by at least 0.11 eV.", "Its bands, in r²SCAN+rVV10, touch or overlap only slightly, and that functional can close a real gap."], "on_the_method": {"known_error": "On compounds with a large volume per atom in our tests, it missed measured formation enthalpies by 0.06 eV per atom and volumes by 1.7% on average. Its competing phases and elements may have used any of our builds. Put on one zero, their energies agreed within 0.13 meV per atom in nine of ten, but about one magnetic run in fifty ended in another state."}}, "run_times": {"relaxation_and_ground_state": ["The learned potential PET-MAD, first guess at the structure, which DFT may not use (9 atoms): 12 s on 4 vCPUs (AMD EPYC).", "r²SCAN+rVV10 single point, 2 runs (9 atoms): 10 s (144 k-points, light settings) and 14 s (48 k-points, spin-polarised) on 4 vCPUs (AMD EPYC).", "r²SCAN+rVV10 single point, 2 runs (9 atoms): 8 s (144 k-points, spin-polarised, light settings) and 12 s (400 k-points) on 16 vCPUs (AMD EPYC).", "r²SCAN+rVV10 relaxation (9 atoms, 180 k-points, 7 steps): 19 s on 16 vCPUs (AMD EPYC).", "r²SCAN+rVV10 single point with band energies, 3 runs (9 atoms, 200 k-points): from 8 s (bands at 9 k-points) to 14 s (bands at 270 k-points) on 16 vCPUs (AMD EPYC), summing to 32 s.", "Together these used 21 vCPU-minutes."]}}